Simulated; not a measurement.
{"formula": "ScNb5", "space_group": "Cmmm", "property": "relaxed structure and formation energy", "method": {"name": "r²SCAN", "program": "dft", "known_error": "On alloys and other crystals with few anions or none in our tests, it missed measured formation enthalpies by 0.05 eV per atom and volumes by 1.5% on average. Its competing phases and elements may have used any of our builds. Put on one zero, their energies agreed within 0.13 meV per atom in nine of ten, but about one magnetic run in fifty ended in another state."}, "notes": ["A learned potential took the relaxation's first steps, and DFT finished it. No distortion of lower symmetry was looked for, except any that an order of spins or orbitals brings, so the crystal may be unstable against one.", "The hull is built from a list of measured and predicted phases of these elements, in the same method. Most of those were relaxed by a learned potential and then loosely by DFT, which in a few left the potential's cell as it was.", "In our tests the cohesive energies of 22 transition metals missed by 0.4 eV per atom on average, and a compound carries its elements' errors in proportion.", "The states at the Fermi level are averaged over about 0.1 eV.", "A label such as Nb1 counts that element's sites, in the structure's order.", "The formation energy is relative to hcp Sc (ferromagnetic in r²SCAN, unlike the real metal; the moments lower that metal by about 40 meV per Sc atom) and bcc Nb.", "Our list of phases has no other structure of this formula, so none was compared."], "values": {"formation_energy_eV_per_atom": 0.104, "energy_above_hull_meV_per_atom": 104, "cohesive_energy_eV_per_atom": 5.93, "band_gap_eV": 0.0, "states_at_fermi_level_per_eV_per_atom": 1.22, "unenhanced_sommerfeld_coefficient_mJ_per_K2_per_mol_of_atoms": 2.88, "density_g_per_cm3": 7.5, "volume_Å3_per_atom": 18.79, "magnetic_order": "none", "dimensions_of_bonding": 3, "is_polar": false, "nearest_neighbours_Å": {"Nb–Nb": 2.73, "Sc–Nb": 2.96}, "neighbours": {"Sc": "12 Nb (4 at 2.96, 4 at 3.00 and 4 at 3.34 Å) and 2 Sc at 3.34 Å", "Nb1": "10 Nb (4 at 2.82, 2 at 3.34 and 4 at 3.48 Å) and 4 Sc at 2.96 Å", "Nb2": "12 Nb (8 at 2.73 to 2.97 and 4 at 3.34 to 3.40 Å) and 2 Sc at 3.34 Å", "Nb3": "12 Nb at 2.73 to 3.48 Å and 2 Sc at 3.00 Å"}, "lowest_mixture_of_other_formulas": [{"formula": "Nb", "share_of_atoms": 0.833}, {"formula": "Sc", "share_of_atoms": 0.167}], "energy_above_that_mixture_meV_per_atom": 104}, "structure": {"cell": {"a": 4.882, "b": 13.826, "c": 3.341}, "sites": [["Sc", "2a", 0, 0, 0], ["Nb", "2c", 0.5, 0, 0.5], ["Nb", "4i", 0, 0.3356, 0], ["Nb", "4j", 0, 0.1798, 0.5]], "relaxed_in": "r²SCAN", "before_relaxation": {"source": "a calculated one from the Alexandria database", "space_group": "Cmmm", "cell": {"a": 4.848, "b": 13.963, "c": 3.347}, "sites": [["Sc", "2a", 0, 0, 0], ["Nb", "2c", 0.5, 0, 0.5], ["Nb", "4i", 0, 0.3359, 0], ["Nb", "4j", 0, 0.1783, 0.5]]}}, "notes_on_the_results": {"notes": ["No lower state came from starting with parallel or opposed spins."]}, "run_times": {"relaxation_and_ground_state": ["The learned potential PET-MAD, first guess at the structure, which DFT may not use (6 atoms): 13 s on 4 vCPUs (AMD EPYC).", "r²SCAN single point, 16 runs: from 4 s (6 atoms, 288 k-points, light settings) to 19 s (12 atoms, 144 k-points, spin-polarised, light settings) on 4 vCPUs (AMD EPYC), summing to 3.2 min.", "r²SCAN single point, 2 runs (12 atoms, 144 k-points, spin-polarised, light settings): 11 to 12 s each on 16 vCPUs (AMD EPYC).", "r²SCAN relaxation (6 atoms, 336 k-points, 7 steps): 12 s on 4 vCPUs (AMD EPYC).", "r²SCAN relaxation (6 atoms, 768 k-points, 5 steps): 8 s on 16 vCPUs (AMD EPYC).", "r²SCAN single point with band energies (6 atoms, 384 k-points, bands at 334 k-points): 7 s on 16 vCPUs (AMD EPYC).", "Together these used 25 vCPU-minutes."]}}